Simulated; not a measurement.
{"formula": "BaSr3Ca3", "space_group": "R-3", "property": "relaxed structure and formation energy", "method": {"name": "r²SCAN", "program": "dft", "known_error": "On alloys and other crystals with few anions or none in our tests, it missed measured formation enthalpies by 0.05 eV per atom and volumes by 1.5% on average. Its competing phases and elements may have used any of our builds. Put on one zero, their energies agreed within 0.13 meV per atom in nine of ten, but about one magnetic run in fifty ended in another state."}, "notes": ["A learned potential took the relaxation's first steps, and DFT finished it. No distortion of lower symmetry was looked for, except any that an order of spins or orbitals brings, so the crystal may be unstable against one.", "Our list of phases has no other structure of this formula, so none was compared."], "caution": "Some of these results are doubtful; see the notes after them.", "structure": {"cell": {"a": 11.102, "c": 20.605}, "sites": [["Ba", "6c", 0, 0, 0.2447], ["Sr", "18f", 0.0401, 0.2398, 0.4171], ["Ca", "18f", 0.0476, 0.2331, 0.9197]], "relaxed_in": "r²SCAN", "before_relaxation": {"source": "a calculated one from the Alexandria database", "space_group": "R-3", "cell": {"a": 10.949, "c": 20.305}, "sites": [["Ba", "6c", 0, 0, 0.2445], ["Sr", "18f", 0.0401, 0.2396, 0.4172], ["Ca", "18f", 0.048, 0.2329, 0.9198]]}}, "values": {"formation_energy_eV_per_atom": null, "energy_above_hull_meV_per_atom": null, "cohesive_energy_eV_per_atom": 1.96, "band_gap_eV": 0.0, "states_at_fermi_level_per_eV_per_atom": 0.44, "unenhanced_sommerfeld_coefficient_mJ_per_K2_per_mol_of_atoms": 1.04, "density_g_per_cm3": 2.36, "volume_Å3_per_atom": 52.37, "magnetic_order": "antiferromagnetic", "kind_of_order_is_decided_in_this_method": true, "net_moment_μB_per_formula_unit": 0.0, "dimensions_of_bonding": 3, "is_polar": false, "nearest_neighbours_Å": {"Ca–Ca": 4.07, "Sr–Ca": 4.11, "Ba–Ca": 4.13}, "neighbours": {"Ba": "6 Ca (3 at 4.13 and 3 at 4.24 Å) and 6 Sr (3 at 4.20 and 3 at 4.33 Å) [cuboctahedron]", "Sr": "5 Ca at 4.11 to 4.33 Å, 2 Ba at 4.20 and 4.33 Å and 5 Sr (2 at 4.21 and 3 at 4.28 Å) [cuboctahedron]", "Ca": "5 Ca (2 at 4.07, 2 at 4.10 and 1 at 4.33 Å), 5 Sr at 4.11 to 4.33 Å and 2 Ba at 4.13 and 4.24 Å [cuboctahedron]"}, "lowest_mixture_of_other_formulas": null, "energy_above_that_mixture_meV_per_atom": null}, "notes_on_the_results": {"notes": ["The hull is built from a list of measured and predicted phases of these elements, in the same method. Most of those were relaxed by a learned potential and then loosely by DFT, which in a few left the potential's cell as it was. Unlike the crystal, the competing phases and elements weren't searched for opposed orders of spins that no one atom holds, which could lower some of them.", "The states at the Fermi level are averaged over about 0.1 eV. Its bands overlap so little that this average may be what gives it most of them, so they and the Sommerfeld coefficient are only rough.", "The formation energy is relative to bcc Ba, fcc Sr (ferromagnetic in r²SCAN, unlike the real metal; the moments lower that metal by about 8 meV per Sr atom) and fcc Ca. The magnetic state that is counted for Sr and Ba may not be the lowest in this method, and a lower one would raise the formation energy.", "The relaxed crystal is itself among the listed phases, one from Alexandria.", "Each spin is spread over several atoms or lies between them. The spin density's absolute value adds up to 3.50 μB per formula unit, and the moments within atomic spheres, without their signs, to 0.04. The state that counts as parallel spins has a net moment of 0.68 μB per formula unit, though part of that state's own spin density is opposed, so that its absolute value adds up to 3.79. DFT often gives a metal weak moments that the real one lacks, so this one's may not be real.", "Any gap is under 0.05 eV, as the valence and conduction bands touch or nearly do. They are at most 0.02 eV apart."]}, "run_times": {"relaxation_and_ground_state": ["The learned potential PET-MAD, first guess at the structure, which DFT may not use (14 atoms): 10 s on 4 vCPUs (AMD EPYC).", "r²SCAN single point, 2 runs (14 atoms): 12 s (50 k-points, light settings) and 87 s (3×3×3 k-mesh, spin-polarised) on 4 vCPUs (AMD EPYC).", "r²SCAN single point, 7 runs (spin-polarised, light settings): from 21 s to 71 s (both of those: 14 atoms, 50 k-points) on 16 vCPUs (AMD EPYC), summing to 4.9 min.", "r²SCAN relaxation, 4 runs (14 atoms): from 16 s (162 k-points, 3 steps) to 3.6 min (4×4×4 k-mesh, spin-polarised, 12 steps) on 16 vCPUs (AMD EPYC), summing to 6.3 min.", "r²SCAN single point, 13 runs (spin-polarised): from 44 s (14 atoms, 3×3×3 k-mesh, light settings) to 17 min (28 atoms, 16 k-points, light settings) on 4 vCPUs (Intel Xeon), summing to 64 min.", "r²SCAN relaxation (14 atoms, 4×4×4 k-mesh, spin-polarised, 5 steps): 9.6 min on 4 vCPUs (Intel Xeon).", "r²SCAN relaxation (14 atoms, 162 k-points, spin-polarised, 2 steps): 3.0 min on 16 vCPUs (Intel Xeon).", "r²SCAN single point with band energies (14 atoms, 162 k-points, bands at 82 k-points, spin-polarised): 11 min on 16 vCPUs (Intel Xeon).", "Together these used 12 vCPU-hours."]}}